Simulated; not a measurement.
{"formula": "Cs6Au2IBr3", "space_group": "C2/m", "property": "electric field gradients and quadrupole couplings", "method": {"name": "r²SCAN+rVV10", "program": "dft", "known_error": "These runs use's own PAW data, which differ from the ground state's."}, "notes": ["The gradients are for atoms at rest. Vzz is the tensor's principal value of largest size. A coupling is the size of eQVzz/h, for the isotope's tabulated quadrupole moment Q (Stone, IAEA, INDC(NDS)-0833, 2021). A site's number counts its element's sites in the structure's order.", "Spin–orbit coupling is left out, which can move the gradients at and beside Au and I. In our tests it moved some heavy elements' by next to nothing, and Bi's in Bi₂Se₃ by over half.", "The remaining notes are on the crystal's structure and ground state.", "In our tests on compounds of Rh, Ir, Pd, Pt or Au with oxygen or a halogen, the gap in r²SCAN+rVV10 was typically 30 to 50% narrower than HSE06's, which may itself be too wide."], "structure": {"cell": {"a": 22.467, "b": 5.14, "c": 10.324, "beta": 103.72}, "sites": [["Cs", "4i", 0.1665, 0, 0.5839], ["Cs", "4i", 0.172, 0, 0.0874], ["Cs", "4i", 0.4979, 0, 0.7359], ["Au", "4i", 0.3316, 0, 0.6638], ["I", "2a", 0, 0, 0], ["Br", "2c", 0, 0, 0.5], ["Br", "4i", 0.336, 0, 0.1679]], "relaxed_in": "r²SCAN+rVV10", "starting_structure": "a calculated one from the Alexandria database"}, "values": {"sites": {"Cs1": {"Vzz_1e21_V_per_m2": -0.68, "asymmetry": 0.78, "isotope": "133Cs", "quadrupole_coupling_size_MHz": 0.056, "highest_NQR_line_MHz": 0.011}, "Cs2": {"Vzz_1e21_V_per_m2": -2.48, "asymmetry": 0.06, "isotope": "133Cs", "quadrupole_coupling_size_MHz": 0.206, "highest_NQR_line_MHz": 0.044}, "Cs3": {"Vzz_1e21_V_per_m2": 2.43, "asymmetry": 0.09, "isotope": "133Cs", "quadrupole_coupling_size_MHz": 0.202, "highest_NQR_line_MHz": 0.043}, "Au": {"Vzz_1e21_V_per_m2": 0.77, "asymmetry": 0.79, "Vzz_axis": "at 48° to its shortest bond (to Cs)", "isotope": "197Au", "quadrupole_coupling_size_MHz": 10.2, "highest_NQR_line_MHz": 5.58}, "I": {"Vzz_1e21_V_per_m2": -1.1, "asymmetry": 0.73, "isotope": "127I", "quadrupole_coupling_size_MHz": 18.2, "highest_NQR_line_MHz": 5.05}, "Br1": {"Vzz_1e21_V_per_m2": 1.2, "asymmetry": 0.53, "isotope": "79Br", "quadrupole_coupling_size_MHz": 8.93, "highest_NQR_line_MHz": 4.67}, "Br2": {"Vzz_1e21_V_per_m2": -0.72, "asymmetry": 0.33, "isotope": "79Br", "quadrupole_coupling_size_MHz": 5.39, "highest_NQR_line_MHz": 2.74}}}, "ground_state": {"method": "r²SCAN+rVV10", "program": "dft", "energy_above_hull_meV_per_atom": 70, "magnetic_order": "none"}, "notes_on_the_results": {"notes": ["By Löwdin's projections in the DFT code, Au's d orbitals hold 9.84 electrons, and dxy + dx²−y² − (dxz + dyz)/2 − dz² is 0.00, with z along the axis of Vzz. These counts move charge from anions to cations, so they compare only between sites with like neighbours, and to about 0.03 electron. A positive imbalance makes Vzz more positive, but uneven p orbitals, which aren't counted, often outweigh it.", "The gradient at Au is less sure than the known error says. Those of linear gold(I) were 11 to 38% too small, and those of square-planar gold(III) up to 1.9 mm/s off, most of all where the measured one is near zero."]}, "run_times": {"this_property": ["r²SCAN+rVV10 single point with electric field gradients (12 atoms, 80 k-points): 79 s on 4 vCPUs (Intel Xeon).", "r²SCAN+rVV10 single point (12 atoms, 80 k-points): 25 s on 16 vCPUs (Intel Xeon).", "Together these used 12 vCPU-minutes."]}}